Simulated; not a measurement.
{"formula": "Sr10Bi3Sb3", "space_group": "P-62m", "property": "relaxed structure and formation energy", "method": {"name": "r²SCAN+rVV10", "program": "our DFT code", "known_error": "On compounds with a large volume per atom in our tests, it missed measured formation enthalpies by 0.06 eV per atom and volumes by 1.7% on average. Its competing phases and elements may have used any of our builds. Put on one zero, their energies agreed within 0.13 meV per atom in nine of ten, but about one magnetic run in fifty ended in another state."}, "notes": ["A learned potential took the relaxation's first steps, and DFT finished it. No distortion of lower symmetry was looked for, except any that an order of spins or orbitals brings, so the crystal may be unstable against one.", "The values with spin–orbit coupling rest on a further run, with no atom moved and the spins started along c. All the others leave it out. In our tests on six compounds, our DFT code and VASP differed by 0.01 eV per atom on average in the coupling's effect on the formation energy.", "The hull is built from a list of measured and predicted phases of these elements, in the same method. Most of those were relaxed by a learned potential and then loosely by DFT, which in a few left the potential's cell as it was.", "Without spin–orbit coupling, which lowers free atoms of Tl, Pb, Bi and Po, the cohesive energy is too high.", "The states at the Fermi level are averaged over about 0.1 eV.", "A label such as Sr1 counts that element's sites, in the structure's order.", "Our list of phases has no other structure of this formula, so none was compared."], "caution": "Some of these results are doubtful; see the notes after them.", "values": {"formation_energy_eV_per_atom": -1.158, "energy_above_hull_meV_per_atom": 2, "cohesive_energy_eV_per_atom": 3.37, "band_gap_eV": 0.0, "states_at_fermi_level_per_eV_per_atom": 0.05, "unenhanced_sommerfeld_coefficient_mJ_per_K2_per_mol_of_atoms": 0.11, "density_g_per_cm3": 5.24, "volume_Å3_per_atom": 37.04, "magnetic_order": "ferromagnetic", "kind_of_order_is_decided_in_this_method": false, "net_moment_μB_per_formula_unit": 1.94, "formation_energy_with_spin_orbit_eV_per_atom": -1.147, "band_gap_with_spin_orbit_eV": 0.0, "states_at_fermi_level_with_spin_orbit_per_eV_per_atom": 0.04, "dimensions_of_bonding": 3, "is_polar": false, "nearest_neighbours_Å": {"Sr–Bi": 3.29, "Sr–Sb": 3.29}, "neighbours": {"Sr1": "3 Bi (2 at 3.29 and 1 at 3.43 Å), 2 Sb at 3.94 Å and 6 Sr (4 at 4.10 and 2 at 4.19 Å)", "Sr2": "3 Sb (2 at 3.29 and 1 at 3.43 Å), 2 Bi at 3.94 Å and 6 Sr (4 at 4.08 and 2 at 4.20 Å)", "Sr3": "3 Sb at 3.49 Å, 3 Bi at 3.51 Å and 8 Sr at 3.68 to 4.10 Å", "Bi": "9 Sr (7 at 3.29 to 3.51 and 2 at 3.94 Å)", "Sb": "9 Sr (7 at 3.29 to 3.49 and 2 at 3.94 Å)"}, "lowest_mixture_of_other_formulas": [{"formula": "Sr5Bi3", "space_group": "P6_3/mcm", "share_of_atoms": 0.5, "formation_energy_eV_per_atom": -1.096, "structure_is_from": "the Materials Project"}, {"formula": "Sr5Sb3", "space_group": "P6_3/mcm", "share_of_atoms": 0.5, "formation_energy_eV_per_atom": -1.224, "structure_is_from": "the Materials Project"}], "energy_above_that_mixture_meV_per_atom": 2}, "structure": {"cell": {"a": 9.597, "c": 7.429}, "sites": [["Sr", "3f", 0.2523, 0, 0], ["Sr", "3g", 0.7472, 0, 0.5], ["Sr", "4h", "1/3", "2/3", 0.2526], ["Bi", "3f", 0.6096, 0, 0], ["Sb", "3g", 0.3898, 0, 0.5]], "relaxed_in": "r²SCAN+rVV10", "before_relaxation": {"source": "a calculated one from the Alexandria database", "space_group": "P-62m", "cell": {"a": 9.679, "c": 7.508}, "sites": [["Sr", "3f", 0.252, 0, 0], ["Sr", "3g", 0.7469, 0, 0.5], ["Sr", "4h", "1/3", "2/3", 0.2529], ["Bi", "3f", 0.6091, 0, 0], ["Sb", "3g", 0.39, 0, 0.5]]}}, "notes_on_the_results": {"notes": ["The formation energy is relative to fcc Sr (ferromagnetic in r²SCAN+rVV10, unlike the real metal; the moments lower that metal by about 8 meV per Sr atom), rhombohedral Bi and rhombohedral Sb.", "The relaxed crystal is itself among the listed phases, one from Alexandria.", "The magnetic order is undecided, since a rougher run with opposed spins, which are slight within the atomic spheres, ended near or below parallel spins and wasn't followed up. DFT often gives a metal weak moments that the real one lacks, so this one's may not be real.", "It has no gap, as the valence and conduction bands overlap, by at least 0.21 eV.", "With spin–orbit coupling it has no gap, as the valence and conduction bands, of both spins together, overlap by at least 0.12 eV. Without it there is none, as they overlap by at least 0.21 eV. The two overlaps come from different k-points, so a change in them needn't all be the coupling's."]}, "run_times": {"relaxation_and_ground_state": ["The learned potential PET-MAD, first guess at the structure, which DFT may not use (16 atoms): 14 s on 4 vCPUs (AMD EPYC).", "Our DFT code, r²SCAN+rVV10 single point, 2 runs (16 atoms): 19 s (96 k-points, light settings) and 33 s (3×3×3 k-mesh, spin-polarised) on 4 vCPUs (AMD EPYC).", "Our DFT code, r²SCAN+rVV10 single point, 7 runs (spin-polarised, light settings): from 16 s (16 atoms, 96 k-points) to 43 s (32 atoms, 48 k-points) on 16 vCPUs (AMD EPYC), summing to 2.7 min.", "Our DFT code, r²SCAN+rVV10 relaxation, 4 runs (16 atoms): from 17 s (175 k-points, 2 steps) to 45 s (80 k-points, spin-polarised, 6 steps) on 16 vCPUs, summing to 2.0 min.", "Our DFT code, r²SCAN+rVV10 single point with band energies, 4 runs (16 atoms, 189 k-points, spin-polarised): from 32 s (bands at 3 k-points) to 62 s (bands at 64 k-points) on 16 vCPUs (AMD EPYC), summing to 2.9 min.", "Our DFT code, r²SCAN+rVV10 single point with density of states (16 atoms, 36 k-points, 288-point k-mesh for the density of states, spin-polarised): 32 s on 16 vCPUs (AMD EPYC).", "Our DFT code, r²SCAN+rVV10+SOC single point with density of states (16 atoms, 36 k-points, 288-point k-mesh for the density of states): 93 s on 16 vCPUs (AMD EPYC).", "Our DFT code, r²SCAN+rVV10+SOC single point with band energies (16 atoms, 36 k-points, bands at 12 k-points): 56 s on 16 vCPUs (AMD EPYC).", "Together these used 2.9 vCPU-hours."]}}